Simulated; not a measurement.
{"formula": "Mg5ZnGa2", "space_group": "P6_3/mmc", "property": "orbital make-up of the electronic states", "method": {"name": "r²SCAN, with Löwdin's projections of the states", "program": "our DFT code", "known_error": "In our tests on 61 crystals, our DFT code and VASP agreed within 0.05 eV on a centre and 1 point on a share nine times in ten, but another choice of orbitals often changes a share by 10 to 60% of itself, and typically moves a centre by 0.1 eV, or by 0.3 for an early metal's d and 0.7 for a metal's p."}, "notes": ["Our DFT code projects the states on free atoms' orbitals, made orthogonal by Löwdin's method, and our own script averages over energy, so counts and shares are approximate.", "A shell's centre is the mean energy of the middle 80% of its filled states, over all its element's atoms, and its marks are the means around their 10% and 90% points. Its count includes its share of the bonds, so a formally empty shell has one too.", "In our tests against measurement (in arXiv:1505.05245 and arXiv:2007.11150), r²SCAN put the d states of Zn and Cd 1.6 to 3.2 eV too high.", "Energies are from the Fermi level, and states are counted down to −17 eV. A shell may have gaps between its marks, so its centre is a mean and needn't be a level. Weight in a distant band can pull a mark far out, and the centre too.", "Densities of states are of both spins, and are converged to about 5%, except beside narrow peaks and in dips. Those at the Fermi level are averaged over about 0.1 eV, so beside a steep edge they take in its tail."], "caution": "Some of these results are doubtful; see the notes after them.", "values": {"filled_shells": {"Zn 3d": {"electrons_per_atom": 10.0, "centre_eV": -7.99, "lower_mark_eV": -8.2, "upper_mark_eV": -7.8}, "Ga 4s": {"electrons_per_atom": 1.6, "centre_eV": -6.71, "lower_mark_eV": -8.6, "upper_mark_eV": -2.9}, "Ga 4p": {"electrons_per_atom": 3.9, "centre_eV": -2.53, "lower_mark_eV": -5.1, "upper_mark_eV": -0.7}}, "states_at_the_fermi_level_per_eV_per_atom": 0.27, "mean_states_per_eV_per_atom_in_ranges_from_the_fermi_level": {"−1.5 to 0 eV": 0.32, "−0.3 to 0 eV": 0.25, "0 to 0.3 eV": 0.29, "0 to 1.5 eV": 0.34}, "shares_at_the_fermi_level_percent": {"Ga 4p": 37, "Ga 4s": 4, "Zn 3d": 1, "the rest": 59}, "states_at_the_fermi_level_per_eV_per_atom_of_its_element": {"Zn 3d": 0.012, "Ga 4s": 0.038, "Ga 4p": 0.39}}, "structure": {"cell": {"a": 4.627, "c": 17.487}, "sites": [["Mg", "2c", "1/3", "2/3", 0.25], ["Mg", "4e", 0, 0, 0.1568], ["Mg", "4f", "1/3", "2/3", 0.0524], ["Zn", "2d", "1/3", "2/3", 0.75], ["Ga", "4f", "1/3", "2/3", 0.6061]], "relaxed_in": "r²SCAN", "starting_structure": "a calculated one from the Alexandria database"}, "ground_state": {"method": "r²SCAN", "program": "our DFT code", "energy_above_hull_meV_per_atom": 52, "magnetic_order": "none"}, "notes_on_the_results": {"notes": ["Within 1.5 eV of the Fermi level the density of states, per eV and atom and averaged over about 0.1 eV, is highest (0.45) at −1.05 eV. Within 1.5 eV of the Fermi level it is lowest (0.22) at −0.40 eV.", "The rest of the states lies in shells that aren't named, such as most elements' outer s, or in no orbital, as between the atoms. At the Fermi level it is so large that the named shells are a poor description. Most metals' empty p shells aren't projected on, so their neighbours' counts and shares take in part of that weight."]}, "run_times": {"this_property": ["Our DFT code, r²SCAN single point with density of states (16 atoms, 243 k-points, 1,024-point k-mesh for the density of states): 22 s on 16 vCPUs (AMD EPYC)."]}}